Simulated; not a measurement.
{"series": "The residual resistivity of CuAl2 (θ phase) with Cl on sites of Al", "what_changes": "their number", "about": "These values are gathered from the members' own records, and the series may have further members that aren't given here. A pair of members is compared in the methods that have both. The methods disagree on it if two put it in opposite orders, each by more than any stated margin, and it's otherwise too close to tell if one is within that margin. Signs are counted likewise. A percentage is null where the mean size is within the margin. Agreement between methods doesn't show that they're right.", "quantities": [{"quantity": "the residual resistivity, in µΩ·cm", "methods_and_checks": ["The Kubo–Greenwood formula on plane-wave DFT in VASP, with our own extrapolation from an added scattering rate η to none, in three random supercells of about 200 sites, with their atoms at rest after relaxations by a learned potential and then PBEsol. The cells' scatter leaves a value unsure by several per cent or more, in all the methods alike, so close members' order is unsure. We didn't calculate whether a crystal would hold so much disorder. We compared about 680 of our results with about 3 defects for each 100 sites, in PBEsol, with the dilute limit by another method and program, which they needn't match exactly. In hosts with ample carriers, about 530 defects with no spin gave a median of 0.99 times that limit, with four fifths between 0.78 and 1.22 times, and all between 0.3 and 2.5. Another 70 weak scatterers, whose limit is under 5 µΩ·cm, gave 0.8 to 2.3 times, and 34 that were run with spin 0.2 to 1.9. In semimetals and other hosts with few carriers, 46 gave 0.1 to 3.3 times. That leaves out the cases that we call unresolved and ten whose guests lay in another place, and no larger amount was compared. The functionals share these errors, so their spread is no bound on them. This method narrowly passed its lab check on crystals. r²SCAN (or PBEsol, for three with moments) was off by a factor of 1.32 on average, where our limit for passing is 1.35, against the measured residual resistivities of 21 crystals with 2 to 26% of vacancies or solutes. It gave 0.6 to 1.3 times the measured value, but 3.5 times for one nitride whose perfect crystal is unstable. It put in the right order all ten pairs that differ only in amount, and whose measured values differ by over 20%. None had interstitials or exchanged atoms, and none was of NiAl, TiN, Ru, Mo, Rh or Ir."], "members": [{"member": "2.9 for each 100 of all its sites, which is 4% of its Al sites", "note": "In the relaxation up to 9 of a cell's atoms on sites moved by over 0.6 Å, so many of its defects may have changed their form, and the name says only how they began.", "r²SCAN": 33.8, "PBEsol": 31.6, "LDA": 31.0}, {"member": "6.2 for each 100 of all its sites, which is 9% of its Al sites", "note": "In the relaxation up to 12% of a cell's atoms on sites moved by over 0.6 Å, so the lattice has partly rebuilt itself, and the name says only how it began.", "r²SCAN": 67.1, "PBEsol": 61.7, "LDA": 60.7}, {"member": "11.9 for each 100 of all its sites, which is 18% of its Al sites", "note": "In the relaxation up to 34% of a cell's atoms on sites moved by over 0.6 Å, so the lattice has partly rebuilt itself, and the name says only how it began. A cell changed its shape by 4%, which a film's surroundings might not allow.", "r²SCAN": 123.0, "PBEsol": 114.0, "LDA": 112.0}], "agreement": {"margin": 2.0, "all methods": {"on_each_member's_sign": {"agree": 3, "disagree": 0}, "on_each_pair's_order": {"agree": 3, "disagree": 0}}, "PBEsol against r²SCAN": {"on_each_member's_sign": {"agree": 3, "disagree": 0}, "on_each_pair's_order": {"agree": 3, "disagree": 0}, "mean_difference": -5.53, "mean_absolute_difference_as_percent_of_the_mean_size": 7.4, "mean_absolute_difference_in_changes_between_members_as_percent_of_their_mean_size": 7.6}, "LDA against r²SCAN": {"on_each_member's_sign": {"agree": 3, "disagree": 0}, "on_each_pair's_order": {"agree": 3, "disagree": 0}, "mean_difference": -6.73, "mean_absolute_difference_as_percent_of_the_mean_size": 9.0, "mean_absolute_difference_in_changes_between_members_as_percent_of_their_mean_size": 9.2}}}]}